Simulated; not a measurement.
{"formula": "Y4C7", "space_group": "P2_1/c", "property": "Seebeck coefficient against doping and temperature", "of": {"carriers": "electrons"}, "method": {"name": "Boltzmann equation at a constant relaxation time, on HSE06's bands with spin–orbit coupling, as our own script fitted them to its levels and r²SCAN's", "program": "The DFT code and BoltzTraP2 26.3.1", "known_error": "In our tests on 16 doped crystals with gaps under 1 eV in r²SCAN, it missed 66 measured coefficients by 20 μV/K in the median, and nine in ten by under 70. Our checks add no k-points between the lines that a note describes, so a value can occasionally be off by several times what they show, above all where many bands cross near an edge, as in a supercell."}, "notes": ["Each mass is that of one parabolic band with as many electrons and the same conductivity or Seebeck coefficient. Those are of the electrons alone, and count the undoped crystal's own among them.", "The values without an axis are for grains of all orientations side by side. In so low a symmetry the axes are the conductivity's principal ones, which are found anew at each doping and temperature.", "While one sign of carrier conducts, the coefficient depends on how the relaxation time changes with energy, and not on its length. The second set of values has scattering in proportion to the density of states, which in doped crystals missed measurements by more, nearly always falling short, and sometimes had the wrong sign.", "The highest power factor is sought among the dopings of 10¹⁷ to 10²¹ per cm³ that give the coefficient the carriers' own sign, and leave the Fermi level within 0.5 eV of the gap.", "Doping only moves the Fermi level in the static crystal's bands, which is crude at 10²¹ per cm³. Phonon drag and polarons are left out, and whether the crystal can be so doped or so heated isn't calculated.", "The remaining notes are on the crystal's structure and ground state.", "In an intermetallic compound, boride, carbide or silicide of a transition metal, the gap in r²SCAN can be too wide as well as too narrow."], "caution": "Some of these results are doubtful; see the notes after them.", "structure": {"cell": {"a": 3.708, "b": 12.607, "c": 13.778, "beta": 98.74}, "sites": [["Y", "4e", 0.1247, 0.0392, 0.3817], ["Y", "4e", 0.1326, 0.1959, 0.7896], ["Y", "4e", 0.2642, 0.7373, 0.4924], ["Y", "4e", 0.3008, 0.015, 0.1077], ["C", "4e", 0.1674, 0.6405, 0.3243], ["C", "4e", 0.2084, 0.1169, 0.95], ["C", "4e", 0.2456, 0.1101, 0.5484], ["C", "4e", 0.3033, 0.6515, 0.243], ["C", "4e", 0.3749, 0.671, 0.1521], ["C", "4e", 0.4099, 0.5837, 0.7714], ["C", "4e", 0.4147, 0.1043, 0.6396]], "relaxed_in": "r²SCAN", "starting_structure": "a calculated one from the Materials Project"}, "values": {"net_doping_per_cm3": [1e+18, 1e+19, 1e+20, 1e+21], "seebeck_coefficient_microvolt_per_K": {"300 K": [-574, -377, -194, -57], "600 K": [-669, -471, -277, -102], "900 K": [-688, -518, -321, -135]}, "seebeck_coefficient_with_scattering_by_density_of_states_microvolt_per_K": {"300 K": [-504, -308, -131, -22], "600 K": [-605, -408, -217, -67], "900 K": [-604, -466, -272, -103]}, "seebeck_coefficient_by_axis_microvolt_per_K": {"best conducting": {"300 K": [-560, -364, -181, -60], "600 K": [-663, -465, -272, -103], "900 K": [-692, -514, -317, -131]}, "second": {"300 K": [-597, -400, -213, -50], "600 K": [-675, -476, -279, -89], "900 K": [-680, -514, -317, -125]}, "third": {"300 K": [-589, -392, -209, -57], "600 K": [-680, -482, -286, -112], "900 K": [-685, -532, -336, -154]}}, "conductivity_over_relaxation_time_1e18_per_ohm_m_s": {"300 K": [0.033, 0.33, 3.2, 25], "600 K": [0.028, 0.28, 2.7, 22], "900 K": [0.025, 0.24, 2.4, 20]}, "conductivity_over_relaxation_time_by_axis_1e18_per_ohm_m_s": {"best conducting": {"300 K": [0.059, 0.59, 5.5, 39], "600 K": [0.046, 0.46, 4.4, 36], "900 K": [0.039, 0.38, 3.8, 32]}, "second": {"300 K": [0.022, 0.22, 2.3, 20], "600 K": [0.021, 0.21, 2.0, 17], "900 K": [0.018, 0.18, 1.7, 14]}, "third": {"300 K": [0.019, 0.19, 1.9, 16], "600 K": [0.018, 0.17, 1.7, 15], "900 K": [0.016, 0.16, 1.6, 14]}}, "undoped_seebeck_coefficient_microvolt_per_K": {"600 K": 36, "900 K": -27}, "undoped_seebeck_coefficient_with_scattering_by_density_of_states_microvolt_per_K": {"600 K": 570, "900 K": 278}, "undoped_seebeck_coefficient_by_axis_microvolt_per_K": {"best conducting": {"600 K": -311, "900 K": -195}, "second": {"600 K": 410, "900 K": 169}, "third": {"600 K": 132, "900 K": 38}}, "undoped_conductivity_over_relaxation_time_1e18_per_ohm_m_s": {"600 K": 7.1e-05, "900 K": 0.0061}, "undoped_conductivity_over_relaxation_time_by_axis_1e18_per_ohm_m_s": {"best conducting": {"600 K": 8.8e-05, "900 K": 0.0081}, "second": {"600 K": 6.7e-05, "900 K": 0.0054}, "third": {"600 K": 5.7e-05, "900 K": 0.0049}}, "undoped_carriers_of_each_sign_per_cm3": {"600 K": 1200000000000000.0, "900 K": 1.3e+17}, "fermi_level_above_the_conduction_band_bottom_eV": {"300 K": [-0.1, -0.04, 0.03, 0.16], "600 K": [-0.27, -0.15, -0.03, 0.15], "900 K": [-0.46, -0.29, -0.1, 0.12]}, "conductivity_mass_in_electron_masses": {"300 K": [0.85, 0.85, 0.88, 1.1], "600 K": [1.0, 1.0, 1.0, 1.3], "900 K": [1.2, 1.2, 1.2, 1.4]}, "seebeck_mass_in_electron_masses": {"300 K": [1.9, 1.9, 2.0, 1.9], "600 K": [2.0, 2.0, 2.0, 1.8], "900 K": [1.9, 1.9, 1.9, 1.8]}, "highest_power_factor_over_relaxation_time_1e10_W_per_m_K2_s": {"300 K": 14, "600 K": 29, "900 K": 39}, "doping_at_that_power_factor_per_cm3": {"300 K": 3e+20, "600 K": 4e+20, "900 K": 6e+20}, "seebeck_coefficient_at_that_power_factor_microvolt_per_K": {"300 K": -131, "600 K": -165, "900 K": -176}, "gap_of_these_bands_eV": 1.19}, "ground_state": {"method": "r²SCAN", "program": "dft", "energy_above_hull_meV_per_atom": 0, "magnetic_order": "none"}, "notes_on_the_results": {"notes": ["The bands are r²SCAN's, corrected by a fit to HSE06's own levels at 34 k-points. Near the edges the fit misses a point that is left out of it by about 5 meV, on average.", "The bands have a gap of 1.19 eV, against a gap of 0.84 eV in r²SCAN with spin–orbit coupling.", "The sums count the calculated bands' states within 1.2 eV of the band edges, with BoltzTraP2's limit on the Fermi function's argument (fd._FD_XMAX) set to 60. For the second set, our script finds the mean squared velocity at each energy in bins of 0.005 meV, on up to eight randomly shifted k-meshes.", "BoltzTraP2 interpolated the bands from 1,548 k-points that symmetry leaves distinct, and misses further points near the edges by about 1 meV. The crystal's lattice planes lie up to 13.6 Å apart, so each k-point near a band edge was put on a line of 16 across the zone, at right angles to those planes. As a check, the sums were repeated with lines of half as many, and with a Fourier series that is smoother from one line to the next, each time with other random shifts. That changes the given tables of Seebeck coefficients and conductivities by 5% or less, with a coefficient's size taken as at least 86 μV/K and at most 500.", "The undoped crystal's own electrons and holes change the coefficient by 10 μV/K or more up to 10¹⁸ per cm³ at 900 K, and the second set's often at heavier doping and lower temperature too. Those values hang on the gap, and on giving electrons and holes the same relaxation time.", "The undoped values hang on the gap, and the coefficient above all on the assumption that electrons and holes have the same relaxation time. At 900 K the two sets disagree even in its sign, so the bands alone don't settle it. At 600 K they hold only for a perfect crystal, since a real one's defects can outnumber so few carriers. At 300 K so few carriers cross the gap that they aren't given."]}, "run_times": {"this_property": ["r²SCAN+SOC single point with band energies, 12 runs (44 atoms, 32 k-points): from 41 s (bands at 2 k-points) to 2.0 min (bands at 44 k-points) on 16 vCPUs, summing to 18 min.", "Gaussian-process model of a hybrid's correction to the bands, 3 runs: 2 to 4 s each on 4 vCPUs (AMD EPYC), summing to 9 s.", "HSE06+SOC single point with band energies, 5 runs (44 atoms, 6 k-points, bands at 6 k-points, light settings): 2.3 to 2.9 min each on 32 vCPUs (AMD EPYC), summing to 13 min.", "r²SCAN+SOC single point with band energies, 22 runs (44 atoms, 32 k-points, bands at 54 k-points): 86 s to 17 min each on 16 vCPUs (Intel Xeon), summing to 2.1 h.", "BoltzTraP2, band interpolation and Boltzmann transport, 3 runs (44 atoms, 22 bands): from 25 s (832 irreducible k-points) to 49 s (1,548 irreducible k-points) on 4 vCPUs (AMD EPYC), summing to 1.8 min.", "Together these used 45 vCPU-hours."]}}